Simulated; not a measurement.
{"step": "SiH2N(CH3)2* → N(CH3)2* + SiH2*", "face": "NiSi(111)", "about": "Part of a network of reactions for the thermal atomic layer deposition of NiSi on itself. The slab was cut from the crystal at rev-vdW-DF2's lattice (a = 5.156, b = 3.364, c = 5.600 Å), and is 8.2 Å thick, with its lowest 57% of atoms held and Ni and Si outermost. In rev-vdW-DF2 it had the lowest surface energy, by only 1 to 3%, of 39 endings of 9 low-index faces that aren't polar, each in its smallest cell, at chemical potentials midway between those of the film's equilibria with its two neighbouring solids. In rev-vdW-DF2's tests of this slab with Cl, CO and an adatom, a finer k-mesh than the energies' moved an energy of adsorption by up to 0.01 eV (0.8%), a wider cell (where the site was the same) by 0.009 eV (0.7%), and more held layers by 0.03 eV (2.3%), where the percentages are of those energies' mean size.", "method": "Plane-wave PAW DFT in our DFT code. rev-vdW-DF2 made the structures and vibrations, from starts that learned potentials proposed, and r²SCAN+rVV10, optB88-vdW and RPBE are single points on those structures. optB88-vdW is close kin to rev-vdW-DF2, so their agreement shows little, and RPBE has no dispersion, so it binds large fragments too weakly. A star marks what is adsorbed. Each fragment is alone in its cell on a clean face, where a film that grows is crowded and rough. Energies are electronic, with no zero-point energy unless they say so. The slab is Ni42Si48, with its lowest 51 atoms held, in a cell of 1.16 nm² by 25 Å, with a dipole correction. Its k-mesh is 2×2 shifted for structures and 3×3 shifted for energies, which are extrapolated from a Gaussian smearing of 0.2 eV. Each energy had a search for lower electronic states. rev-vdW-DF2's also tested for a magnet, and the other methods have spin only where it found one. Wavenumbers are with the slab held still, so by the reduced mass the stretch of a bond to one of its atoms is too low, by up to about half where that atom is much the lighter. Reactants and products are each at their lowest found, and apart, from runs that aren't among those timed here. Atoms count as bonded within 1.22 times the sum of their covalent radii plus 0.1 Å, and hollows of different stacking aren't told apart.", "search": "The learned potential PET-MAD began 18 scans and 40 guesses with the bonds half made, and refined the lowest, which it also tried at 24 other places. Another learned potential climbed from 32 copies of the lowest tops. DFT tried 4 of the lowest paths, and a lower one may exist. Moves between sites and conformers are taken to be faster than the step. One calculator jumped between all these structures, which is the likely cause of any warning on its trajectory's energy.", "known_errors": ["Against 15 barriers of small molecules on Ru, Rh, Ir and NiAl, derived from measurements (three are those of functionals that match molecular beams, one of them RPBE), the mean absolute error was 0.41 eV (46% of the mean size) in rev-vdW-DF2, 0.50 (55%) in r²SCAN+rVV10, 0.35 (39%) in optB88-vdW and 0.16 (18%) in RPBE. On average rev-vdW-DF2 put the 7 from the gas 0.56 eV (77%) too low, the 5 splittings on the surface 0.29 eV (31%) too low and the 3 recombinations 0.28 eV (22%) too high. In rev-vdW-DF2, 29 differences between them of over 0.2 eV (0.87 on average) were 58% off, and 86% had the right sign. So rev-vdW-DF2 missed our pass mark (0.2 eV and 25%, with differences under 50% off and 85% right in sign). RPBE met it. Trends between faces are barely tested. No measured case had a halogen, a precursor or a large ligand, or was on Mo or a silicide.", "A random 162 steps were searched again on PET-MAD alone, about three times as hard and from another seed. In rev-vdW-DF2 its top was over 0.1 eV lower (about 14% of a typical barrier) in 24, and that much higher in 11. Only 10 of the lower ones were converged saddles that lead to the products, and those were at most 0.5 eV lower.", "As a test of the program alone, VASP made r²SCAN+rVV10 single points on the same structures for 1099 steps of smaller fragments without spin. Its barriers differed from our DFT code's by a mean 0.004 eV (0.6% of their mean size), and by at most 0.03."], "outcome": "The top is a saddle that was converged on DFT's forces, with a negative curvature along its mode. DFT relaxations from its two sides gave the structures before and after it. Those could stop at 0.05 eV/Å, so either may be a shelf and no true minimum.", "top_above_the_reactants_eV": {"rev-vdW-DF2": 0.64, "r²SCAN+rVV10": 0.67, "optB88-vdW": 0.64, "RPBE": 0.63, "range": "0.04 eV, 6% of their mean size (0.03 eV without RPBE)"}, "reaction_energy_eV": {"rev-vdW-DF2": 0.06, "r²SCAN+rVV10": 0.07, "optB88-vdW": 0.01, "RPBE": -0.18, "range": "0.25 eV, of values near zero (0.06 eV without RPBE)", "signs": "differ, but only by RPBE's"}, "rates": {"about": "By transition-state theory, at kT/h over the highest in free energy of the top and the two sides, with no tunnelling, diffusion or count of equivalent paths. Where two fragments meet, a constant is per site, and is to be multiplied by both coverages. The adsorbate's atoms vibrate harmonically on a rigid slab, with imaginary modes and those under 50 cm⁻¹ raised to that, which understates the entropy of what is loosely bound.", "°C": [200, 300, 400], "forward": {"rev-vdW-DF2_zero_point_change_to_the_top_eV": -0.07, "rev-vdW-DF2_prefactor_over_the_top_at_300_°C_per_s": "8.2e+12", "log10_rate_constant_per_s": {"rev-vdW-DF2": [6.8, 7.9, 8.7], "r²SCAN+rVV10": [6.4, 7.6, 8.4], "optB88-vdW": [6.8, 7.9, 8.7], "RPBE": [6.9, 8.0, 8.8], "range": [0.5, 0.4, 0.4], "range_without_RPBE": [0.4, 0.3, 0.3]}}, "backward": {"rev-vdW-DF2_zero_point_change_to_the_top_eV": 0.0, "rev-vdW-DF2_prefactor_over_the_top_at_300_°C_per_s": "5.9e+11", "log10_rate_constant_per_s": {"rev-vdW-DF2": [5.6, 6.7, 7.4], "r²SCAN+rVV10": [5.2, 6.4, 7.2], "optB88-vdW": [5.0, 6.2, 7.0], "RPBE": [3.1, 4.6, 5.6], "range": [2.5, 2.1, 1.8], "range_without_RPBE": [0.6, 0.5, 0.4]}}}, "in_rev-vdW-DF2": {"apart": {"SiH2N(CH3)2*": "N to 1 Si; Si to 1 Ni and 1 Si", "N(CH3)2*": "N to 1 Si", "SiH2*": "Si to 2 Si"}, "along_the_path": {"before": {"eV_against_the_top_on_the_structures_mesh": -0.31, "parting_N5–Si10_Å": 1.97, "bonded": "N to 1 Si; Si to 1 Ni and 1 Si"}, "top": {"eV_against_the_top_on_the_structures_mesh": 0.0, "parting_N5–Si10_Å": 2.69, "bonded": "N to 1 Si; Si to 1 Ni and 1 Si"}, "after": {"eV_against_the_top_on_the_structures_mesh": -0.13, "parting_N5–Si10_Å": 3.49, "bonded": "N to 1 Si; Si to 1 Ni and 1 Si"}}, "at_the_top": {"bonds_to_the_slab_Å": {"N5–Si(s)": [1.8], "Si10–Ni(s)": [2.32], "Si10–Si(s)": [2.37]}, "own_bonds_Å": {"C1–N5": 1.47, "N5–C6": 1.47, "Si10–H11": 1.5, "Si10–H12": 1.5}, "bader_charge_e": -0.49, "bader_charges_e": {"C1": 0.31, "N5": -1.37, "C6": 0.31, "Si10": 1.48}, "work_function_eV": {"clean": 4.92, "with_it": 4.36}, "d_band_centre_of_the_bonded_atoms_when_clean_eV": -2.02, "largest_move_of_a_slab_atom_Å": 0.16, "wavenumbers_cm-1": "125i 86 104 126 165 187 203 258 281 292 338 428 456 521 714 904 913 1023 1067 1113 1117 1206 1383 1407 1410 1425 1428 1446 2064 2078 2887 2892 2957 2960 2997 2998", "structure_Å": "C1 0.00 0.00 2.63; H2 -0.52 0.19 3.58; H3 -0.52 -0.82 2.11; H4 1.03 -0.33 2.85; N5 -0.02 1.22 1.81; C6 0.50 2.35 2.59; H7 1.58 2.23 2.81; H8 -0.05 2.42 3.55; H9 0.37 3.30 2.05; Si10 -2.64 1.75 1.51; H11 -3.16 1.14 2.78; H12 -1.95 3.02 1.89; Si(s) 0.48 1.14 0.08; Si(s) -2.67 0.10 -0.20; Ni(s) -4.19 2.09 -0.19"}}, "run_times": ["a search for a fragment's poses with the learned potential PET-MAD (102 atoms): 751 s on 16 vCPUs (AMD EPYC).", "a search for a step's saddles with the learned potential PET-MAD (102 atoms): 779 s on 16 vCPUs (AMD EPYC).", "rev-vdW-DF2 search for a saddle and its ends in our DFT code, with the learned potential PET-MAD choosing the steps, 2 runs (102 atoms): 436 to 1,132 s each on 16 vCPUs (AMD EPYC).", "rev-vdW-DF2 relaxation of a slab in our DFT code (90 atoms): 40 s on 16 vCPUs (AMD EPYC).", "rev-vdW-DF2 single point on a slab in our DFT code, with a search for lower electronic states, 3 runs (90 to 102 atoms): 27 to 392 s each on 16 vCPUs (AMD EPYC).", "r²SCAN+rVV10 single point on a slab in our DFT code, with a search for lower electronic states, 2 runs (90 to 102 atoms): 126 to 255 s each on 16 vCPUs (AMD EPYC).", "optB88-vdW single point on a slab in our DFT code, with a search for lower electronic states, 2 runs (90 to 102 atoms): 44 to 78 s each on 16 vCPUs (AMD EPYC).", "RPBE single point on a slab in our DFT code, with a search for lower electronic states, 2 runs (90 to 102 atoms): 29 to 74 s each on 16 vCPUs (AMD EPYC).", "searches for saddles and their ends with a learned potential, and not DFT (102 atoms): 30 s on one shared H100.", "rev-vdW-DF2 force constants of an adsorbate by finite differences in our DFT code, 2 runs (102 atoms): 661 to 770 s each on 16 vCPUs (AMD EPYC)."]}